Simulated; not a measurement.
{"formula": "CaIn2P2", "space_group": "R-3m", "property": "Seebeck coefficient against doping and temperature", "of": {"carriers": "electrons"}, "method": {"name": "Boltzmann equation at a constant relaxation time, on r²SCAN's bands with spin–orbit coupling and without rVV10", "program": "The DFT code and BoltzTraP2 26.3.1", "known_error": "In our tests on 18 doped crystals with gaps under 1 eV in r²SCAN, it missed 76 measured coefficients by 24 μV/K in the median, and nine in ten by under 100. Our checks add no k-points between the lines that a note describes, so a value can occasionally be off by several times what they show, above all where many bands cross near an edge, as in a supercell."}, "notes": ["Each mass is that of one parabolic band with as many electrons and the same conductivity or Seebeck coefficient. Those are of the electrons alone, and count the undoped crystal's own among them.", "The values without an axis are for grains of all orientations side by side.", "While one sign of carrier conducts, the coefficient depends on how the relaxation time changes with energy, and not on its length. The second set of values has scattering in proportion to the density of states, which in doped crystals missed measurements by more, nearly always falling short, and sometimes had the wrong sign.", "Doping only moves the Fermi level in the static crystal's bands, which is crude at 10²¹ per cm³. Phonon drag and polarons are left out, and whether the crystal can be so doped or so heated isn't calculated."], "caution": "Some of these results are doubtful; see the notes after them.", "structure": {"cell": {"a": 4.037, "c": 26.088}, "sites": [["Ca", "3a", 0, 0, 0], ["In", "6c", 0, 0, 0.4468], ["P", "6c", 0, 0, 0.265]], "relaxed_in": "r²SCAN+rVV10", "starting_structure": "a calculated one from the Alexandria database"}, "values": {"net_doping_per_cm3": [1e+18, 1e+19, 1e+20, 1e+21], "seebeck_coefficient_microvolt_per_K": {"300 K": [-424, -232, -86, -54], "600 K": [-542, -347, -182, -96], "900 K": [-522, -440, -261, -132]}, "seebeck_coefficient_with_scattering_by_density_of_states_microvolt_per_K": {"300 K": [-371, -182, -38, -14], "600 K": [-459, -263, -86, -11], "900 K": [-287, -323, -140, -23]}, "seebeck_coefficient_by_axis_microvolt_per_K": {"a": {"300 K": [-423, -231, -88, -67], "600 K": [-553, -359, -201, -112], "900 K": [-608, -465, -286, -148]}, "c": {"300 K": [-426, -234, -85, -24], "600 K": [-529, -334, -160, -57], "900 K": [-412, -404, -221, -89]}}, "conductivity_over_relaxation_time_1e18_per_ohm_m_s": {"300 K": [0.099, 0.98, 8.5, 59], "600 K": [0.085, 0.84, 7.7, 56], "900 K": [0.082, 0.7, 6.6, 51]}, "conductivity_over_relaxation_time_by_axis_1e18_per_ohm_m_s": {"a": {"300 K": [0.079, 0.77, 6.6, 62], "600 K": [0.069, 0.68, 6.4, 59], "900 K": [0.069, 0.62, 6.0, 55]}, "c": {"300 K": [0.14, 1.4, 12, 54], "600 K": [0.12, 1.2, 10, 49], "900 K": [0.11, 0.87, 7.8, 43]}}, "undoped_seebeck_coefficient_microvolt_per_K": {"600 K": 78, "900 K": 57}, "undoped_seebeck_coefficient_with_scattering_by_density_of_states_microvolt_per_K": {"600 K": 377, "900 K": 322}, "undoped_seebeck_coefficient_by_axis_microvolt_per_K": {"a": {"600 K": -337, "900 K": -258}, "c": {"600 K": 305, "900 K": 250}}, "undoped_conductivity_over_relaxation_time_1e18_per_ohm_m_s": {"600 K": 0.0016, "900 K": 0.045}, "undoped_conductivity_over_relaxation_time_by_axis_1e18_per_ohm_m_s": {"a": {"600 K": 0.00086, "900 K": 0.026}, "c": {"600 K": 0.0032, "900 K": 0.084}}, "undoped_carriers_of_each_sign_per_cm3": {"600 K": 8200000000000000.0, "900 K": 2.6e+17}, "fermi_level_above_the_conduction_band_bottom_eV": {"300 K": [-0.06, 0.0, 0.12, 0.32], "600 K": [-0.19, -0.07, 0.08, 0.31], "900 K": [-0.35, -0.17, 0.02, 0.27]}, "conductivity_mass_in_electron_masses": {"300 K": [0.28, 0.29, 0.33, 0.48], "600 K": [0.33, 0.33, 0.37, 0.51], "900 K": [0.4, 0.4, 0.43, 0.56]}, "seebeck_mass_in_electron_masses": {"300 K": [0.58, 0.59, 0.65, 1.8], "600 K": [0.73, 0.74, 0.89, 1.7], "900 K": [1.0, 1.0, 1.1, 1.7]}, "highest_power_factor_over_relaxation_time_1e10_W_per_m_K2_s": {"300 K": 18, "600 K": 52, "900 K": 88}, "doping_at_that_power_factor_per_cm3": {"300 K": 8e+20, "600 K": 9e+20, "900 K": 1e+21}, "seebeck_coefficient_at_that_power_factor_microvolt_per_K": {"300 K": -62, "600 K": -100, "900 K": -132}, "with_a_coefficient_of_at_least_100_microvolt_per_K": {"highest_power_factor_over_relaxation_time_1e10_W_per_m_K2_s": {"300 K": 6.6}, "doping_at_that_power_factor_per_cm3": {"300 K": 4e+19}, "seebeck_coefficient_at_that_power_factor_microvolt_per_K": {"300 K": -131}}, "gap_of_these_bands_eV": 0.84}, "ground_state": {"method": "r²SCAN+rVV10", "program": "dft", "energy_above_hull_meV_per_atom": 0, "magnetic_order": "none"}, "notes_on_the_results": {"notes": ["The undoped crystal's own electrons and holes change the coefficient by 10 μV/K or more up to 10¹⁸ per cm³ at 900 K, and the second set's often at heavier doping and lower temperature too. Those values hang on the gap, and on giving electrons and holes the same relaxation time. r²SCAN usually makes a gap too narrow. HSE06 gives these bands a gap of 1.12 eV.", "The bands have a gap of 0.84 eV, against a gap of 0.83 eV without spin–orbit coupling.", "Within 0.3 eV of their bottom, the conduction bands have minima at the zone-boundary point k = (0.5, 0, 0.5) (3 valleys), at the zone-boundary point k = (0, 0, 1.5) (one valley, 0.21 eV higher) and at a point near k = (0, 0.41, 0.93) (6 valleys, 0.21 eV higher). Here k is in the reciprocal axes of the conventional cell. Valleys with a barrier of under 15 meV between them count as one. Where two bands cross, the interpolation can make the crossing look like a valley.", "The sums count the calculated bands' states within 1.2 eV of the band edges, with BoltzTraP2's limit on the Fermi function's argument (fd._FD_XMAX) set to 60. For the second set, our script finds the mean squared velocity at each energy in bins of 0.005 meV, on up to eight randomly shifted k-meshes.", "BoltzTraP2 interpolated the bands from 1,382 k-points that symmetry leaves distinct, and misses further points near the edges by about 1 meV. The crystal's lattice planes lie up to 8.7 Å apart, so each k-point near a band edge was put on a line of 16 across the zone, at right angles to those planes. As a check, the sums were repeated with lines of half as many, and with a Fourier series that is smoother from one line to the next, each time with other random shifts. That changes the given tables of Seebeck coefficients and conductivities by 2% or less, with a coefficient's size taken as at least 86 μV/K and at most 500.", "The undoped values hang on the gap, and the coefficient above all on the assumption that electrons and holes have the same relaxation time. At 600 K they hold only for a perfect crystal, since a real one's defects can outnumber so few carriers. At 300 K so few carriers cross the gap that they aren't given.", "The highest power factor is sought among the dopings of 10¹⁷ to 10²¹ per cm³ that give the coefficient the carriers' own sign, and leave the Fermi level within 0.5 eV of the gap. At 900 K it is still rising at one of those limits. At 300 K its coefficient is under 100 μV/K in size, so the carriers' own conduction of heat would leave a poor thermoelectric.", "The remaining notes are on the crystal's structure and ground state.", "At its size, the gap in r²SCAN+rVV10 is typically 20 to 40% too narrow, by our tests, and can be under half the real one."]}, "run_times": {"this_property": ["r²SCAN single point, 2 runs (5 atoms): 5 s (392 k-points) and 7 s (100 k-points) on 4 vCPUs (AMD EPYC).", "r²SCAN single point with band energies, 2 runs (5 atoms, 242 k-points): 5 s (bands at 9 k-points) and 11 s (bands at 104 k-points) on 4 vCPUs (AMD EPYC).", "r²SCAN+SOC single point with band energies, 3 runs (5 atoms, 196 k-points): from 9 s to 11 s (both of those: bands at 92 k-points) on 16 vCPUs (Intel Xeon), summing to 31 s.", "r²SCAN+SOC single point with band energies, 5 runs (5 atoms, 196 k-points): from 41 s (bands at 238 k-points) to 2.7 min (bands at 239 k-points) on 4 vCPUs (Intel Xeon), summing to 7.3 min.", "BoltzTraP2, band interpolation and Boltzmann transport, 3 runs (5 atoms, 6 bands): from 18 s (702 irreducible k-points) to 22 s (1,382 irreducible k-points) on 4 vCPUs (AMD EPYC), summing to 60 s.", "BoltzTraP2, band interpolation and search for valleys (5 atoms, 6 bands, 196 irreducible k-points): 4 s on 4 vCPUs (AMD EPYC).", "Together these used 43 vCPU-minutes."]}}